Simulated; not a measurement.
{"property": "core-level binding energies and their shifts (XPS)", "surface": "bare Cu(111)", "species": "BuNH2 (butylamine), adsorbed whole. Its N is bonded to 1 Cu of the surface.", "structure_from": "r²SCAN+rVV10 in our DFT code relaxed it, after a search with a learned potential. It's the lowest structure found in which the adsorbate stays whole, and its reactions, which may lead lower, weren't searched for. In that functional it lies at -1.23 eV from the clean slab and the free adsorbate.", "series": ["Core levels after adsorption of ammonia and the primary amines, RNH2, on bare Cu(111), changing the group R", "Core levels after adsorption of butyl compounds, BuX, on bare Cu(111), changing the head group X", "Core levels after adsorption of BuNH2 on the close-packed faces of bare metals, changing the metal", "Core levels after adsorption of BuNH2 on the metals, nitrides and oxides that meet in selective deposition, changing the surface"], "slab": "The slab was cut from the bulk crystal, with 4 atomic layers. The lowest 2 are held at the bulk's places. Here its cell has 64 Cu, 4 C, N and 11 H in all, on 0.88 nm², which makes 1.14 of the added species per nm².", "definition": "A binding energy is the energy that takes one electron out of that atom's core shell, with the other electrons relaxed and the nuclei held, as in the main line of an X-ray photoelectron spectrum (XPS). It counts from the Fermi level. For a shift from a gas, the clean face's work function is added. A shift is this line less the other, so that a positive one is a higher binding energy. Its initial-state part is the change in the depth of the shell's Kohn–Sham level without a hole, and its final-state part is the rest, which is negative where the hole is better screened. Satellites, multiplets and vibrations are left out.", "method": "Plane-wave PAW DFT in VASP 6.6.1, in r²SCAN, RPBE and PBEsol, all on that one structure, with a cutoff of 450 eV, real-space projectors, Gaussian smearing of 0.15 eV, a shifted 4×4 mesh, and the Coulomb kernel cut off across the vacuum. The PAW files are Cu, C, N_GW and H. Each energy is the difference of two self-consistent total energies, with and without the hole (ΔSCF). The hole is spherical and has no spin, and the rest of the core is frozen. The runs have no spin. The electron goes to the Fermi level. Our own classical correction, for a charge and its mirror image with the calculated dipole, takes out the repulsion of the hole's periodic images. Charges are Bader's, from critic2, and count the hole's own. They're only a rough guide to a shift, since a hole makes its atom's basin swell, and the border between two atoms of one element moves easily. So a species' gain of Bader electrons overstates what the hole draws from the slab, most of all where its atom is bonded to the surface. A bond here is a distance within about 0.4 Å of the sum of two covalent radii.", "scale": "The calculation gives only differences, so each functional is made to match one measured line of each element, which no shift depends on: N 1s at 405.52 eV in NH3 gas (as given by Jana and Herbert, 2023); C 1s at 290.84 eV in CH4 gas (as given by Wang and Chong, 2025); Cu 2p3/2 at 932.7 eV from the Fermi level in copper (as given by the X-Ray Data Booklet).", "known_errors": "Our lab check was on faces of metals, clean and with atoms or small molecules. r²SCAN missed 19 measured shifts of the substrate's own top atoms by 0.07 eV on average, or 20% of their mean size (RPBE by 0.06 eV and PBEsol by 0.06 eV), and by 0.1 at most, and had the right sign in 15 of the 15 of 0.2 eV or more. It missed 34 binding energies by 0.20 eV on average, or 0.05% (RPBE by 0.26 eV and PBEsol by 0.27 eV), and by 0.7 at most. In a change of those from one species or surface to another it missed by 0.29 eV, or 23% of the changes' mean size. That met our own marks. It had no case like this one, with such a species on this sort of substrate, so these values' errors may be larger. On the molecules by which we chose the PAW files, r²SCAN's shifts differed on average from those of all-electron PySCF, whose whole core relaxes, by 0.04 eV for N (1%; 8 molecules; 0.02 eV in the final-state part alone), 0.05 eV for C (1%; 10 molecules; 0.03 eV in the final-state part alone) and 0.09 eV for Cu (16%; 3 molecules; 0.10 eV in the final-state part alone). In tests on Al, Cu or Ru, a line moved by 0.02 eV on average and 0.07 at most with the holes twice as far apart, at the same coverage (6 holes, in PBEsol); by 0.01 eV on average and 0.02 at most with a finer k-mesh (6 holes, in PBEsol); by 0.04 eV on average and 0.14 at most with a cutoff of 600 eV and exact projectors (6 holes, in r²SCAN). At the top of a tall species the holes' distance moved one by 0.11 eV. No thicker slab of a metal was tested. No shift of a surface species from a free molecule was checked against measurements, and such a one also has the error of the face's vacuum level. The lines are for this coverage, and include the field of the species in the other cells. In three PBEsol tests outside metals, a quarter of the coverage moved a line by 0.14 to 0.37 eV, or 14 to 27% of the species' change to the vacuum level. A line also depends on its structure: bonds 0.02 Å shorter moved one molecule's Hf 4f by 0.22 eV.", "substrate": {"about": "Its own lines are of a hole in a supercell of 64 atoms of the bulk crystal, at the slab's calculated lattice. The scales' crystals have lattices of their own, so even a pure metal's line can differ a little from the one that sets its scale.", "binding_energy_eV": {"Cu 2p3/2": {"r²SCAN": 932.8, "RPBE": 932.81, "PBEsol": 932.81}}, "clean_face's_work_function_eV": {"r²SCAN": 4.85, "RPBE": 4.61, "PBEsol": 4.92}, "work_function_with_the_species_in_r²SCAN_eV": 3.62}, "lines": [{"line": "N 1s", "atom": "N1", "which_is": "N in BuNH2, bonded to 2 H and C, and to Cu of the surface", "atoms_like_it_with_itself": 1, "bond_lengths_ang": {"H": [1.02, 1.02], "C": [1.48], "surface Cu": [2.1]}, "height_over_the_clean_face's_outermost_heavy_atom_ang": 2.3, "binding_energy_eV": {"r²SCAN": 399.77, "RPBE": 399.78, "PBEsol": 399.74}, "shifts": [{"from": "free BuNH2's N bonded to 2 H and C", "eV": {"r²SCAN": -0.13, "RPBE": -0.32, "PBEsol": -0.13}, "initial-state_part_in_r²SCAN_eV": 2.78, "final-state_part_in_r²SCAN_eV": -2.91}], "in_r²SCAN": {"bader_charge_without_and_with_the_hole_e": [-1.17, -1.25], "species'_gain_of_bader_electrons_with_the_hole": 0.44, "correction_for_the_hole's_images_already_included_eV": -0.03}}, {"line": "C 1s", "atom": "C2", "which_is": "C in BuNH2, bonded to 2 H, N and C", "atoms_like_it_with_itself": 1, "bond_lengths_ang": {"H": [1.1, 1.1], "N": [1.48], "C": [1.51]}, "height_over_the_clean_face's_outermost_heavy_atom_ang": 3.0, "doubt": "With a hole in every cell the work function is under 2 eV, so the species probably draws too many electrons. In one such test, putting the holes twice as far apart cut those by 30%, and the line by 0.11 eV.", "binding_energy_eV": {"r²SCAN": 285.98, "RPBE": 285.97, "PBEsol": 285.89}, "shifts": [{"from": "free BuNH2's C bonded to 2 H, N and C", "eV": {"r²SCAN": -0.44, "PBEsol": -0.49}, "initial-state_part_in_r²SCAN_eV": 1.74, "final-state_part_in_r²SCAN_eV": -2.18}], "in_r²SCAN": {"bader_charge_without_and_with_the_hole_e": [0.33, -0.78], "species'_gain_of_bader_electrons_with_the_hole": 0.39, "correction_for_the_hole's_images_already_included_eV": -0.1}}, {"line": "C 1s", "atom": "C3", "which_is": "C in BuNH2, bonded to 2 H and 2 C", "atoms_like_it_with_itself": 2, "bond_lengths_ang": {"H": [1.1, 1.1], "C": [1.52, 1.52]}, "height_over_the_clean_face's_outermost_heavy_atom_ang": 3.6, "doubt": "With a hole in every cell the work function is under 2 eV, so the species probably draws too many electrons. In one such test, putting the holes twice as far apart cut those by 30%, and the line by 0.11 eV.", "binding_energy_eV": {"r²SCAN": 285.1, "RPBE": 285.16, "PBEsol": 285.04}, "shifts": [{"from": "free BuNH2's C bonded to 2 H and 2 C (the one at 290.58 eV in r²SCAN, 1.52 and 1.52 Å from its heavy neighbours)", "eV": {"RPBE": -0.76, "PBEsol": -0.68}, "initial-state_part_in_r²SCAN_eV": 1.15, "final-state_part_in_r²SCAN_eV": -1.77}], "in_r²SCAN": {"bader_charge_without_and_with_the_hole_e": [0.07, -1.09], "species'_gain_of_bader_electrons_with_the_hole": 0.33, "range_of_the_like_atoms'_initial-state_shifts_from_this_one_eV": [0.0, 0.19], "correction_for_the_hole's_images_already_included_eV": -0.19}}, {"line": "C 1s", "atom": "C4", "which_is": "C in BuNH2, bonded to 3 H and C", "atoms_like_it_with_itself": 1, "bond_lengths_ang": {"H": [1.09, 1.09, 1.1], "C": [1.52]}, "height_over_the_clean_face's_outermost_heavy_atom_ang": 3.7, "doubt": "With a hole in every cell the work function is under 2 eV, so the species probably draws too many electrons. In one such test, putting the holes twice as far apart cut those by 30%, and the line by 0.11 eV.", "binding_energy_eV": {"r²SCAN": 284.93, "RPBE": 285.0, "PBEsol": 284.84}, "shifts": [{"from": "free BuNH2's C bonded to 3 H and C", "eV": {"r²SCAN": -0.77, "RPBE": -0.9, "PBEsol": -0.82}, "initial-state_part_in_r²SCAN_eV": 1.0, "final-state_part_in_r²SCAN_eV": -1.77}], "in_r²SCAN": {"bader_charge_without_and_with_the_hole_e": [0.02, -1.1], "species'_gain_of_bader_electrons_with_the_hole": 0.34, "correction_for_the_hole's_images_already_included_eV": -0.2}}, {"line": "Cu 2p3/2", "atom": "Cu5", "which_is": "surface Cu bonded to 9 Cu, and to N of the species", "atoms_like_it_with_itself": 1, "bond_lengths_ang": {"Cu": "2.54 to 2.60", "species N": [2.1]}, "height_over_the_clean_face's_outermost_heavy_atom_ang": 0.2, "binding_energy_eV": {"r²SCAN": 932.51, "RPBE": 932.52, "PBEsol": 932.53}, "shifts": [{"from": "the substrate's own line", "eV": {"r²SCAN": -0.3, "RPBE": -0.29, "PBEsol": -0.28}, "initial-state_part_in_r²SCAN_eV": -0.2, "final-state_part_in_r²SCAN_eV": -0.1}], "in_r²SCAN": {"bader_charge_without_and_with_the_hole_e": [0.16, 0.66], "correction_for_the_hole's_images_already_included_eV": 0.0}}], "agreement_of_the_functionals": {"shifts_whose_sign_they_agree_on": 5, "shifts_whose_sign_they_disagree_on": 0, "their_mean_span": "0.13 eV, or 30% of the shifts' mean size"}, "clean_face's_top_atoms'_binding_energies_in_r²SCAN_eV": ["Cu bonded to 9 Cu, 0.0 Å deep: 932.48", "Cu bonded to 12 Cu, 2.0 Å deep: 932.77"], "structure": {"about": "In Å, with z along the outward normal. The atoms with lines are numbered, and the rest of the species and the slab's nearest atoms follow.", "cell_ang": [[10.07, 0.0, 0.0], [-5.035, 8.721, 0.0], [0.0, 0.0, 21.0]], "atoms": ["N1 0.00 0.00 0.00", "C2 -0.23 -1.25 0.76", "C3 0.79 -3.51 1.31", "C4 2.07 -4.31 1.42", "Cu5 0.12 -0.09 -2.09", "C 1.04 -2.08 0.86", "H 2.60 -4.33 0.46", "H 2.75 -3.88 2.16", "H 1.87 -5.34 1.71", "H 0.12 -3.98 0.58", "H 0.25 -3.51 2.27", "H 1.53 -2.10 -0.13", "H 1.76 -1.58 1.53", "H -1.00 -1.82 0.23", "H -0.61 -1.03 1.76", "H -0.77 0.65 0.15", "H 0.84 0.47 0.34", "Cu 1.39 -2.28 -2.29", "Cu 2.66 -0.08 -2.28", "Cu 1.38 2.12 -2.28", "Cu -1.17 -2.29 -2.29", "Cu -2.43 -0.09 -2.29", "Cu -1.15 2.12 -2.29", "Cu 0.12 -1.52 -4.26", "Cu -1.12 0.63 -4.27", "Cu 1.36 0.63 -4.26", "Cu -2.40 4.27 -2.26", "Cu 0.11 -4.45 -2.27", "Cu 3.90 -2.27 -2.27"]}, "run_times": ["the ground state of a slab in VASP, in PBEsol and then RPBE and then r²SCAN (80 atoms): 1,609 s on 16 vCPUs (AMD EPYC).", "a core hole of a slab in VASP, in PBEsol and then RPBE and then r²SCAN, 5 runs (80 atoms): 1,463 to 2,527 s each on 16 vCPUs (AMD EPYC, Intel Xeon)."]}